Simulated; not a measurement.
{"material": "amorphous SiO₂/largely crystalline HfO₂ with an oxide layer of 75% Sn and 25% Ag", "family": "dipole layers between amorphous silica and largely crystalline hafnia", "design": {"dopant": "Sn", "codopant": "Ag", "share": 25}, "added_cations_1e14_per_cm2": {"Ag": 1.81, "Sn": 5.44}, "method": "Learned potentials made this structure. NEP89 quenched the two films, and PET-MAD relaxed them, and then, with every mass set to 25 u, melted the middle of the stack at 5000 K, held it at 3200 K for 4.5 ps, cooled it to 1400 K in 9 ps and then to 100 K, and relaxed it. r²SCAN at 500 eV (PAW, Γ point, dipole correction) then relaxed it for up to 12 steps, towards 0.12 eV/Å. Atoms tagged 0 stayed where the potentials put them, and those tagged 2 moved as one body. The undoped stacks' and crystalline oxides' values were calculated beforehand in the DFT code, with the same PAW files. A threshold shift is the vacuum step of a blank, which is the same stack with a layer of HfO₂, less this stack's.", "check_against_measurements": "This method missed its check: for six elements, differences between mean shifts were 0.32 V off, where 0.25 was allowed and predicting no change gives 0.44. That supports a large change's direction, and not its size. The other quantities are unchecked. No measured shift was compared for Ag. No measured shift was compared for Sn.", "limits": "There is no silicon channel, gate metal or fixed charge, and the layer was put at the interface by hand. The potentials have no explicit long-range electrostatics. PET-MAD's energies favour large dipoles more than r²SCAN's do, so it probably exaggerates differences between layers. The slab's free faces can set its gap. The melt's height is fixed by an assumed volume for each oxide, which the added thickness mostly repeats.", "note": "This is one small glass. Its step scatters from glass to glass by 0.6 to 1.2 V, depending on the layer, so only the mean of many is a prediction. A state's shares are as the DFT code divides it among the atoms, and another division would give other shares.", "zero_of_the_shifts": "The blank only adds HfO₂ to HfO₂, which should shift nothing, yet its vacuum step lies 0.26 ± 0.05 V from that of the stack with no layer, for an unknown cause. So the zero of these shifts is unsure by about that much, and those from the blank were mostly more negative than the measured ones. This layer's mean shift is negative from the blank and positive from the stack with no layer, so the calculation doesn't show which way it moves a threshold.", "threshold_shift_of_all_cells_V": {"mean": -0.268, "standard_error": 0.071, "cells": 116, "mean_from_the_stack_with_no_layer": 0.018}, "r2SCAN": {"vacuum_step_hafnia_less_silica_eV": -1.335, "slab_gap_eV": 2.679, "highest_filled_state_shares": {"O": 0.53, "Si": 0.0, "Hf": 0.01, "Ag": 0.44, "Sn": 0.01}, "lowest_empty_state_shares": {"O": 0.53, "Si": 0.01, "Hf": 0.06, "Ag": 0.1, "Sn": 0.29}, "threshold_shift_V": -0.519, "largest_force_left_eV_per_angstrom": 0.117, "dopants": {"Ag": {"effective_coordination_number": 2.7, "oxygen_bond_angstrom": 2.254, "share_of_its_oxygens_on_Si": 0.33, "share_of_its_oxygens_on_Hf": 0.67}, "Sn": {"effective_coordination_number": 5.02, "oxygen_bond_angstrom": 2.028, "share_of_its_oxygens_on_Si": 0.26, "share_of_its_oxygens_on_Hf": 0.74}}, "Si_O_Si_bridges": 44, "oxygens_on_one_Si": 8, "O_O_bonds": 0}, "structure_from_the_learned_potentials": {"cell_angstrom": [10.5, 10.5, 29.0], "elements": "O O O O O O O O O O Si O O Si O Si O Si Si Si O O Si O Si Si O O O O O O O O O Si Si Si Si O O O O Si Si Si Si O O O O O O Si O Si Si Si O Si Si O O O Si O O O O O O O Hf O O Hf O O O Hf Hf O Hf O Hf Hf Hf Hf O Hf O O Hf O O O Hf Hf Hf O O O O O O O O O O O O Hf Hf O Hf Hf O O O Hf O O Hf O O O O O Hf O O O O O O Hf O O Hf O O O O Hf O O O O O O O Ag Ag Sn Sn O Sn Sn O O Sn Sn O O O", "tags": "000000101001100110010111001110000001011111110011010100101011101010111111111211222211112211212122112222211112221211221211111121212122122122112222111111111111111111111", "positions_angstrom": [[5.554, 1.892, 6.222], [6.562, 4.452, 5.714], [10.26, 9.547, 7.66], [0.335, 1.472, 8.778], [4.855, 10.169, 7.587], [3.696, 0.195, 5.246], [9.584, 4.548, 11.609], [0.95, 10.071, 5.333], [1.395, 8.72, 12.509], [6.982, 8.707, 7.688], [5.445, 3.518, 6.517], [3.587, 7.616, 13.779], [4.661, 0.99, 11.466], [2.313, 3.588, 6.15], [0.058, 5.784, 7.925], [3.646, 6.958, 9.631], [2.286, 5.601, 12.305], [0.138, 5.9, 6.311], [1.889, 1.726, 8.382], [6.594, 9.235, 16.196], [4.656, 7.613, 8.492], [2.13, 7.01, 9.026], [4.492, 7.753, 12.467], [7.949, 3.72, 9.648], [2.177, 0.62, 5.706], [10.296, 10.442, 8.988], [7.05, 4.274, 12.056], [2.026, 0.73, 11.916], [8.717, 2.137, 11.598], [8.821, 9.131, 5.629], [3.919, 3.954, 6.059], [5.776, 3.847, 8.107], [0.394, 7.495, 5.961], [2.238, 0.575, 7.315], [6.264, 9.827, 5.446], [5.702, 10.229, 11.416], [7.304, 8.705, 6.074], [3.177, 1.604, 11.168], [0.852, 6.033, 9.314], [10.273, 6.572, 13.15], [8.861, 0.128, 9.748], [6.399, 5.776, 10.031], [3.767, 7.821, 11.001], [2.653, 4.686, 11.051], [7.601, 5.665, 6.157], [6.919, 4.729, 8.91], [8.68, 0.549, 11.323], [5.282, 9.162, 12.55], [7.612, 5.646, 7.779], [3.825, 5.397, 10.123], [9.173, 5.46, 5.71], [9.936, 10.452, 12.157], [2.057, 3.175, 7.698], [10.387, 9.056, 6.117], [0.819, 9.755, 10.067], [5.102, 0.3, 6.103], [6.714, 5.822, 11.623], [5.566, 8.991, 8.452], [1.385, 4.649, 10.001], [0.949, 9.988, 11.689], [8.321, 3.617, 11.233], [7.103, 7.134, 5.62], [5.552, 6.503, 12.471], [1.957, 2.213, 5.284], [9.622, 6.165, 11.72], [1.336, 4.87, 5.8], [5.772, 9.556, 9.944], [8.08, 6.697, 11.831], [3.1, 3.191, 11.574], [10.35, 6.743, 10.399], [2.933, 1.556, 9.579], [7.21, 0.134, 11.821], [4.841, 2.973, 18.362], [4.533, 6.4, 17.941], [8.713, 7.213, 20.105], [1.392, 7.33, 22.221], [1.516, 10.236, 16.184], [4.782, 7.128, 20.16], [8.392, 5.965, 23.697], [10.142, 4.665, 23.326], [4.895, 2.081, 22.224], [4.895, 5.962, 23.694], [10.202, 5.885, 19.65], [8.3, 4.767, 19.394], [1.419, 2.962, 18.332], [5.003, 8.362, 18.47], [6.64, 9.914, 23.323], [6.645, 4.669, 23.324], [3.121, 4.132, 17.573], [6.709, 0.594, 19.603], [6.641, 8.441, 21.932], [10.163, 7.235, 17.942], [1.391, 2.079, 22.226], [1.398, 7.012, 20.153], [1.391, 8.77, 23.746], [8.39, 0.712, 23.701], [3.21, 3.776, 15.625], [10.019, 0.563, 19.606], [10.14, 9.916, 23.324], [3.143, 3.191, 21.94], [10.142, 3.191, 21.938], [8.389, 8.771, 23.744], [4.896, 3.522, 23.751], [7.688, 3.377, 15.669], [1.29, 9.797, 19.476], [10.062, 2.003, 18.032], [1.444, 4.523, 19.6], [4.889, 0.712, 23.696], [10.142, 8.441, 21.934], [3.142, 8.442, 21.934], [4.959, 9.84, 19.896], [8.392, 7.329, 22.219], [3.042, 5.853, 19.422], [8.705, 0.877, 15.496], [4.891, 7.33, 22.22], [3.143, 4.665, 23.326], [1.271, 1.792, 20.056], [1.393, 5.961, 23.695], [6.366, 9.834, 17.755], [6.377, 5.66, 19.639], [0.945, 7.703, 15.455], [7.876, 5.796, 16.463], [1.332, 8.772, 17.607], [10.328, 4.602, 17.58], [8.393, 3.522, 23.751], [8.374, 1.749, 20.146], [10.14, 5.913, 21.739], [4.686, 4.996, 15.251], [8.392, 2.079, 22.226], [3.128, 1.721, 18.335], [1.392, 3.519, 23.754], [3.135, 0.664, 21.74], [6.769, 1.981, 17.954], [3.142, 5.914, 21.74], [10.138, 0.663, 21.741], [3.084, 0.234, 19.672], [4.892, 8.77, 23.747], [6.639, 0.664, 21.74], [8.276, 3.994, 17.467], [4.788, 2.359, 16.128], [1.389, 0.711, 23.698], [6.644, 5.914, 21.736], [6.645, 3.192, 21.937], [3.141, 9.917, 23.324], [5.058, 1.867, 20.038], [1.432, 2.532, 16.19], [5.473, 8.043, 16.177], [8.066, 8.61, 16.251], [3.272, 9.288, 18.032], [2.083, 6.757, 17.728], [1.824, 5.148, 15.02], [3.565, 0.389, 15.658], [8.959, 6.321, 14.776], [1.707, 7.066, 13.582], [10.468, 0.957, 16.26], [4.666, 4.478, 19.78], [0.733, 6.005, 16.452], [5.84, 6.028, 16.424], [6.108, 10.44, 15.217], [9.993, 9.883, 17.753], [6.83, 1.671, 15.864], [8.521, 8.354, 18.26], [6.26, 4.481, 17.839], [8.309, 9.801, 19.639], [6.816, 7.262, 18.435]]}, "structure_after_r2SCAN": {"cell_angstrom": [10.5, 10.5, 29.0], "elements": "O O O O O O O O O O Si O O Si O Si O Si Si Si O O Si O Si Si O O O O O O O O O Si Si Si Si O O O O Si Si Si Si O O O O O O Si O Si Si Si O Si Si O O O Si O O O O O O O Hf O O Hf O O O Hf Hf O Hf O Hf Hf Hf Hf O Hf O O Hf O O O Hf Hf Hf O O O O O O O O O O O O Hf Hf O Hf Hf O O O Hf O O Hf O O O O O Hf O O O O O O Hf O O Hf O O O O Hf O O O O O O O Ag Ag Sn Sn O Sn Sn O O Sn Sn O O O", "tags": "000000101001100110010111001110000001011111110011010100101011101010111111111211222211112211212122112222211112221211221211111121212122122122112222111111111111111111111", "positions_angstrom": [[5.554, 1.892, 6.222], [6.562, 4.452, 5.714], [10.26, 9.547, 7.66], [0.335, 1.472, 8.778], [4.855, 10.169, 7.587], [3.696, 0.195, 5.246], [9.612, 4.574, 11.575], [0.95, 10.071, 5.333], [1.467, 8.778, 12.479], [6.982, 8.707, 7.688], [5.445, 3.518, 6.517], [3.603, 7.619, 13.745], [4.634, 0.969, 11.486], [2.313, 3.588, 6.15], [0.058, 5.784, 7.925], [3.659, 6.94, 9.612], [2.317, 5.632, 12.218], [0.138, 5.9, 6.311], [1.889, 1.726, 8.382], [6.555, 9.284, 15.913], [4.656, 7.613, 8.492], [2.141, 7.011, 9.02], [4.528, 7.737, 12.447], [7.96, 3.723, 9.637], [2.177, 0.62, 5.706], [10.296, 10.442, 8.988], [7.088, 4.274, 12.043], [1.981, 0.8, 11.912], [8.775, 2.15, 11.58], [8.821, 9.131, 5.629], [3.919, 3.954, 6.059], [5.776, 3.847, 8.107], [0.394, 7.495, 5.961], [2.238, 0.575, 7.315], [6.264, 9.827, 5.446], [5.707, 10.234, 11.407], [7.304, 8.705, 6.074], [3.169, 1.615, 11.161], [0.867, 6.033, 9.293], [10.297, 6.652, 13.05], [8.862, 0.125, 9.747], [6.389, 5.767, 10.033], [3.803, 7.784, 10.989], [2.672, 4.683, 10.997], [7.601, 5.665, 6.157], [6.919, 4.729, 8.91], [8.686, 0.563, 11.313], [5.333, 9.136, 12.526], [7.612, 5.646, 7.779], [3.842, 5.369, 10.058], [9.173, 5.46, 5.71], [9.924, 10.434, 12.155], [2.057, 3.175, 7.698], [10.387, 9.056, 6.117], [0.827, 9.769, 10.061], [5.102, 0.3, 6.103], [6.734, 5.814, 11.615], [5.566, 8.991, 8.452], [1.392, 4.64, 9.967], [0.949, 10.02, 11.674], [8.359, 3.628, 11.214], [7.103, 7.134, 5.62], [5.592, 6.493, 12.492], [1.957, 2.213, 5.284], [9.631, 6.19, 11.659], [1.336, 4.87, 5.8], [5.777, 9.567, 9.939], [8.088, 6.712, 11.784], [3.119, 3.202, 11.57], [10.358, 6.765, 10.346], [2.937, 1.561, 9.576], [7.201, 0.193, 11.806], [4.771, 3.013, 18.057], [4.448, 6.464, 17.642], [8.656, 7.248, 19.823], [1.337, 7.373, 21.928], [1.473, 10.26, 15.929], [4.711, 7.174, 19.864], [8.337, 6.008, 23.403], [10.088, 4.708, 23.032], [4.84, 2.124, 21.93], [4.84, 6.005, 23.4], [10.137, 5.893, 19.376], [8.215, 4.812, 19.077], [1.372, 2.972, 18.04], [4.952, 8.423, 18.187], [6.586, 9.957, 23.03], [6.59, 4.712, 23.03], [3.065, 4.134, 17.258], [6.662, 0.663, 19.31], [6.586, 8.484, 21.638], [10.077, 7.216, 17.681], [1.336, 2.122, 21.932], [1.326, 7.053, 19.859], [1.336, 8.813, 23.453], [8.335, 0.755, 23.407], [3.13, 3.757, 15.315], [9.976, 0.572, 19.324], [10.085, 9.959, 23.03], [3.088, 3.234, 21.646], [10.088, 3.234, 21.644], [8.334, 8.814, 23.45], [4.841, 3.564, 23.457], [7.62, 3.414, 15.337], [1.232, 9.835, 19.213], [10.075, 1.953, 17.747], [1.37, 4.557, 19.28], [4.834, 0.755, 23.402], [10.088, 8.484, 21.64], [3.087, 8.485, 21.64], [4.917, 9.89, 19.607], [8.337, 7.372, 21.925], [2.975, 5.894, 19.136], [8.647, 0.908, 15.252], [4.836, 7.373, 21.926], [3.088, 4.708, 23.032], [1.228, 1.836, 19.774], [1.338, 6.004, 23.401], [6.31, 9.899, 17.454], [6.308, 5.704, 19.349], [0.91, 7.752, 15.301], [7.722, 5.863, 16.173], [1.271, 8.768, 17.331], [10.219, 4.582, 17.259], [8.338, 3.565, 23.457], [8.329, 1.793, 19.849], [10.085, 5.956, 21.445], [4.591, 5.002, 14.944], [8.338, 2.122, 21.932], [3.077, 1.727, 18.034], [1.337, 3.562, 23.46], [3.08, 0.706, 21.446], [6.723, 2.055, 17.651], [3.087, 5.957, 21.446], [10.083, 0.706, 21.447], [3.029, 0.26, 19.388], [4.837, 8.813, 23.454], [6.584, 0.707, 21.446], [8.156, 4.079, 17.124], [4.722, 2.377, 15.839], [1.334, 0.754, 23.404], [6.589, 5.956, 21.443], [6.59, 3.235, 21.643], [3.086, 9.96, 23.031], [5.006, 1.92, 19.737], [1.372, 2.539, 15.886], [5.433, 8.095, 15.887], [8.019, 8.64, 15.977], [3.199, 9.297, 17.771], [2.003, 6.739, 17.464], [1.758, 5.197, 14.798], [3.551, 0.338, 15.404], [8.877, 6.631, 14.615], [1.731, 7.084, 13.485], [10.427, 0.971, 15.959], [4.596, 4.524, 19.479], [0.636, 6.009, 16.21], [5.696, 6.072, 16.112], [6.076, 10.483, 14.926], [9.94, 9.852, 17.489], [6.766, 1.715, 15.574], [8.468, 8.38, 17.996], [6.151, 4.542, 17.526], [8.234, 9.845, 19.348], [6.75, 7.328, 18.184]]}, "run_times": ["melt and quench of 2 cells with the learned potential PET-MAD, 64 runs (165 atoms): 2,189 to 5,012 s each on 4 vCPUs (AMD EPYC, Intel Xeon).", "r²SCAN relaxation, 127 runs (165 atoms): 136 to 1,533 s each on 16 vCPUs (AMD EPYC, Intel Xeon).", "HSE06 single point, 4 runs (165 atoms): 758 to 1,166 s each on 16 vCPUs (Intel Xeon)."]}